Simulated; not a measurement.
{"formula": "Ca2Pd3CuSb4", "space_group": "P-4m2", "property": "electric field gradients and quadrupole couplings", "method": {"name": "r²SCAN", "program": "our DFT code", "known_error": "In our tests on 74 crystals, 83 quadrupole couplings of various elements lay typically 10% from the measured ones, and within 25% four times in five, though small ones can be far off."}, "notes": ["The gradients are for atoms at rest. Vzz is the tensor's principal value of largest size. A coupling is the size of eQVzz/h, for the isotope's tabulated quadrupole moment Q (Stone, IAEA, INDC(NDS)-0833, 2021). A site's number counts its element's sites in the structure's order.", "Spin–orbit coupling is left out, which can move the gradients at and beside Sb. In our tests it moved some heavy elements' by next to nothing, and Bi's in Bi₂Se₃ by over half."], "caution": "Some of these results are doubtful; see the notes after them.", "structure": {"cell": {"a": 4.492, "c": 11.085}, "sites": [["Ca", "2g", 0, 0.5, 0.2326], ["Pd", "1a", 0, 0, 0], ["Pd", "2g", 0, 0.5, 0.6356], ["Cu", "1b", 0.5, 0.5, 0], ["Sb", "1c", 0.5, 0.5, 0.5], ["Sb", "1d", 0, 0, 0.5], ["Sb", "2g", 0, 0.5, 0.8705]], "relaxed_in": "r²SCAN", "starting_structure": "a calculated one from the Alexandria database"}, "values": {"sites": {"Ca": {"Vzz_1e21_V_per_m2": 0.84, "asymmetry": 0.31, "isotope": "43Ca", "quadrupole_coupling_size_MHz": 0.825, "highest_NQR_line_MHz": 0.175}, "Pd1": {"Vzz_1e21_V_per_m2": -0.33, "asymmetry": 0.0, "isotope": "105Pd", "quadrupole_coupling_size_MHz": 5.32, "highest_NQR_line_MHz": 1.6}, "Pd2": {"Vzz_1e21_V_per_m2": -4.46, "asymmetry": 0.04, "isotope": "105Pd", "quadrupole_coupling_size_MHz": 71.2, "highest_NQR_line_MHz": 21.4}, "Cu": {"Vzz_1e21_V_per_m2": -0.27, "asymmetry": 0.0, "Vzz_axis": "along c", "isotope": "63Cu", "quadrupole_coupling_size_MHz": 1.44, "highest_NQR_line_MHz": 0.718}, "Sb1": {"Vzz_1e21_V_per_m2": -18.9, "asymmetry": 0.0, "isotope": "121Sb", "quadrupole_coupling_size_MHz": 248, "highest_NQR_line_MHz": 74.3}, "Sb2": {"Vzz_1e21_V_per_m2": -17.9, "asymmetry": 0.0, "isotope": "121Sb", "quadrupole_coupling_size_MHz": 235, "highest_NQR_line_MHz": 70.5}, "Sb3": {"Vzz_1e21_V_per_m2": -1.22, "asymmetry": 0.54, "isotope": "121Sb", "quadrupole_coupling_size_MHz": 16.0, "highest_NQR_line_MHz": 4.55}}}, "ground_state": {"method": "r²SCAN", "program": "our DFT code", "energy_above_hull_meV_per_atom": 43, "magnetic_order": "none"}, "notes_on_the_results": {"notes": ["At Cu, a coarser mesh of k-points changes the gradient by 9%.", "By Löwdin's projections, Cu's d orbitals hold 9.77 electrons, and dxy + dx²−y² − (dxz + dyz)/2 − dz² is +0.01, with z along the axis of Vzz. These counts move charge from anions to cations, so they compare only between sites with like neighbours, and to about 0.03 electron. A positive imbalance makes Vzz more positive, but uneven p orbitals, which aren't counted, often outweigh it.", "The gradient at Pd1 and Pd2 is what is left of large parts that cancel. In our repeats of gradients over 0.3 × 10²¹ V/m² that passed our other checks, our DFT code's and VASP's sizes differed by over a quarter at 3 of 36 sites of Pd and 12 of 55 of Pt.", "At Ca, Pd1, Pd2, Sb1, Sb2 and Sb3, a coarser mesh of k-points may change the gradient by up to a quarter, or by 0.04 × 10²¹ V/m² where it is small."]}, "run_times": {"this_property": ["Our DFT code, r²SCAN single point with electric field gradients (10 atoms, 1,690 k-points): 29 s on 16 vCPUs (AMD EPYC).", "Our DFT code, r²SCAN single point with electric field gradients (10 atoms, 784 k-points): 54 s on 4 vCPUs (AMD EPYC).", "Our DFT code, r²SCAN single point (10 atoms, 384 k-points): 54 s on 4 vCPUs (AMD EPYC).", "Together these used 15 vCPU-minutes."]}}